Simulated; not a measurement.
{"formula": "NaTl2CaCl5", "space_group": "Cmc2_1", "property": "relaxed structure and formation energy", "method": {"name": "r²SCAN+rVV10", "program": "our DFT code"}, "notes": ["A learned potential took the relaxation's first steps, and DFT finished it. No distortion of lower symmetry was looked for, except any that an order of spins or orbitals brings, so the crystal may be unstable against one.", "The values with spin–orbit coupling rest on a further run, with no atom moved. All the others leave it out. In our tests on six compounds, our DFT code and VASP differed by 0.01 eV per atom on average in the coupling's effect on the formation energy.", "The hull is built from a list of measured and predicted phases of these elements, in the same method. Most of those were relaxed by a learned potential and then loosely by DFT, which in a few left the potential's cell as it was.", "Without spin–orbit coupling, which lowers free atoms of Tl, Pb, Bi and Po, the cohesive energy is too high.", "A label such as Tl1 counts that element's sites, in the structure's order.", "The formation energy is relative to bcc Na, hcp Tl, fcc Ca and Cl₂ molecules.", "Our list of phases has no other structure of this formula, so none was compared.", "Without spin–orbit coupling, the gap in r²SCAN+rVV10 of a halide of Tl or Pb is typically about 10% too narrow.", "With spin–orbit coupling a gap in r²SCAN+rVV10 is usually too narrow, so it needn't be nearer the real one than the gap without."], "caution": "Some of these results are doubtful; see the notes after them.", "structure": {"cell": {"a": 4.157, "b": 17.722, "c": 13.562}, "sites": [["Na", "4a", 0, 0.023, 0], ["Tl", "4a", 0, 0.3643, 0.1637], ["Tl", "4a", 0, 0.4023, 0.7783], ["Ca", "4a", 0, 0.2868, 0.4461], ["Cl", "4a", 0, 0.0094, 0.6869], ["Cl", "4a", 0, 0.1337, 0.4643], ["Cl", "4a", 0, 0.1849, 0.0753], ["Cl", "4a", 0, 0.2248, 0.8122], ["Cl", "4a", 0, 0.4358, 0.3974]], "relaxed_in": "r²SCAN+rVV10", "before_relaxation": {"source": "a calculated one from the Alexandria database", "space_group": "Cmc2_1", "cell": {"a": 4.229, "b": 17.84, "c": 14.559}, "sites": [["Na", "4a", 0, 0.0333, 0], ["Tl", "4a", 0, 0.3624, 0.1516], ["Tl", "4a", 0, 0.4139, 0.7871], ["Ca", "4a", 0, 0.2806, 0.4272], ["Cl", "4a", 0, 0.0083, 0.6754], ["Cl", "4a", 0, 0.1288, 0.4587], ["Cl", "4a", 0, 0.1941, 0.0472], ["Cl", "4a", 0, 0.2309, 0.8005], ["Cl", "4a", 0, 0.4326, 0.3958]]}}, "values": {"formation_energy_eV_per_atom": -1.926, "energy_above_hull_meV_per_atom": 38, "cohesive_energy_eV_per_atom": 3.55, "band_gap_eV": 3.61, "gap_is_direct": false, "least_direct_gap_eV": 3.86, "density_g_per_cm3": 4.31, "volume_Å3_per_atom": 27.76, "magnetic_order": "none", "formation_energy_with_spin_orbit_eV_per_atom": -1.886, "band_gap_with_spin_orbit_eV": 3.3, "least_direct_gap_with_spin_orbit_eV": 3.55, "dimensions_of_bonding": 3, "is_polar": true, "nearest_neighbours_Å": {"Na–Cl": 2.6, "Ca–Cl": 2.72, "Tl–Cl": 3.07}, "neighbours": {"Na": "5 Cl at 2.60 to 3.04 Å [distorted NaCl₅ trigonal bipyramid]", "Tl1": "8 Cl at 3.07 to 3.41 Å", "Tl2": "6 Cl at 3.08 to 3.33 Å [2 more Cl at 3.78 Å]", "Ca": "6 Cl (2 at 2.72, 2 at 2.76 and 2 at 2.77 Å) [CaCl₆ octahedron, angles 82 to 98°]", "Cl1": "1 Na at 2.60 Å and 4 Tl (2 at 3.07 and 2 at 3.08 Å)", "Cl2": "1 Ca at 2.72 Å, 1 Na at 2.82 Å and 4 Tl (2 at 3.33 and 2 at 3.41 Å)", "Cl3": "2 Ca at 2.76 Å (98° apart), 1 Na at 3.04 Å and 1 Tl at 3.40 Å", "Cl4": "2 Ca at 2.77 Å (97° apart) and 3 Tl (1 at 3.18 and 2 at 3.30 Å)", "Cl5": "2 Na at 2.61 Å, 1 Ca at 2.72 Å and 2 Tl at 3.29 and 3.41 Å"}, "lowest_mixture_of_other_formulas": [{"formula": "TlCaCl3", "space_group": "Cmcm", "share_of_atoms": 0.556, "formation_energy_eV_per_atom": -2.191, "structure_is_from": "the Materials Project"}, {"formula": "NaCl", "space_group": "Fm-3m", "share_of_atoms": 0.222, "formation_energy_eV_per_atom": -2.147, "structure_is_from": "the Materials Project"}, {"formula": "TlCl", "space_group": "Pm-3m", "share_of_atoms": 0.222, "formation_energy_eV_per_atom": -1.214, "structure_is_from": "the Materials Project"}], "energy_above_that_mixture_meV_per_atom": 38}, "notes_on_the_results": {"notes": ["The crystal's relaxation moved far from the starting structure.", "Through its 5 Cl, Na shares edges with 4 Tl and 2 Ca, and corners with 2 Na (Na–Cl–Na 106°), 5 Tl and 1 Ca. Through its 8 Cl, Tl1 shares faces with 3 Tl and 1 Ca, edges with 2 Na, 1 Tl and 2 Ca, and corners with 3 Na, 6 Tl and 2 Ca. Through its 6 Cl, Tl2 shares a face with 1 Tl, edges with 2 Na, 3 Tl and 2 Ca, and corners with 2 Na, 6 Tl (Tl–Cl–Tl 113 to 169°) and 1 Ca. Through its 6 Cl, Ca shares a face with 1 Tl, edges with 2 Na, 4 Tl and 2 Ca, and corners with 1 Na and 3 Tl.", "No moments survive from a start with parallel spins.", "The band gap is indirect, from Γ to the zone-boundary point k = (0.5, 0.5, 0). The least direct gap lies at the zone-boundary point k = (0.5, 0.5, 0). Here k is in the reciprocal axes of the conventional cell."], "on_the_method": {"known_error": "On compounds with a large volume per atom in our tests, it missed measured formation enthalpies by 0.06 eV per atom and volumes by 1.7% on average. Its competing phases and elements may have used any of our builds. Put on one zero, their energies agreed within 0.13 meV per atom in nine of ten, but about one magnetic run in fifty ended in another state."}}, "run_times": {"relaxation_and_ground_state": ["The learned potential PET-MAD, first guess at the structure, which DFT may not use (18 atoms): 18 s on 4 vCPUs (Intel Xeon).", "Our DFT code, r²SCAN+rVV10 single point, 2 runs (18 atoms, 20 k-points): 27 s and 54 s (spin-polarised) on 4 vCPUs (Intel Xeon).", "Our DFT code, r²SCAN+rVV10 relaxation, 2 runs (18 atoms): 26 s (96 k-points, 2 steps) and 30 s (20 k-points, 8 steps) on 16 vCPUs (Intel Xeon).", "Our DFT code, r²SCAN+rVV10 single point with band energies, 2 runs (18 atoms, 20 k-points): 18 s (bands at 27 k-points) and 29 s (bands at 54 k-points) on 16 vCPUs (Intel Xeon).", "Our DFT code, r²SCAN+rVV10+SOC single point with band energies, 2 runs (18 atoms, 20 k-points): 39 s (bands at 11 k-points) and 40 s (with a search for the band edges over many further k-points) on 16 vCPUs (Intel Xeon).", "Together these used 55 vCPU-minutes."]}}